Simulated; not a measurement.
{"material": "amorphous SiO₂/largely crystalline HfO₂ with an oxide layer of 50% Sc and 50% Tc", "family": "dipole layers between amorphous silica and largely crystalline hafnia", "design": {"dopant": "Sc", "codopant": "Tc", "share": 50}, "added_cations_1e14_per_cm2": {"Sc": 3.63, "Tc": 3.63}, "method": "Learned potentials made this structure. NEP89 quenched the two films, and PET-MAD relaxed them, and then, with every mass set to 25 u, melted the middle of the stack at 5000 K, held it at 3200 K for 4.5 ps, cooled it to 1400 K in 9 ps and then to 100 K, and relaxed it. r²SCAN at 500 eV (PAW, Γ point, dipole correction) then relaxed it for up to 12 steps, towards 0.12 eV/Å. Atoms tagged 0 stayed where the potentials put them, and those tagged 2 moved as one body. The undoped stacks' and crystalline oxides' values were calculated beforehand in the DFT code, with the same PAW files. A threshold shift is the vacuum step of a blank, which is the same stack with a layer of HfO₂, less this stack's. In trials with Tc alone, no chain of bonds joined the silica to the hafnia in 8 of 11 cells. The shift of such a cell is that of two separate faces with the oxide between them, and not of a bonded gate stack.", "check_against_measurements": "This method missed its check: for six elements, differences between mean shifts were 0.32 V off, where 0.25 was allowed and predicting no change gives 0.44. That supports a large change's direction, and not its size. The other quantities are unchecked. Measured with Sc alone, in other stacks: −0.05 V for a whole film of its oxide, with fixed charge taken out (Adachi et al., ECS Transactions 11(4), 157, 2007). No measured shift was compared for Tc.", "limits": "There is no silicon channel, gate metal or fixed charge, and the layer was put at the interface by hand. The potentials have no explicit long-range electrostatics. PET-MAD's energies favour large dipoles more than r²SCAN's do, so it probably exaggerates differences between layers. The slab's free faces can set its gap. The melt's height is fixed by an assumed volume for each oxide, which the added thickness mostly repeats.", "note": "This is one small glass. Its step scatters from glass to glass by 0.6 to 1.2 V, depending on the layer, so only the mean of many is a prediction. A state's shares are as the DFT code divides it among the atoms, and another division would give other shares.", "zero_of_the_shifts": "The blank only adds HfO₂ to HfO₂, which should shift nothing, yet its vacuum step lies 0.26 ± 0.05 V from that of the stack with no layer, for an unknown cause. So the zero of these shifts is unsure by about that much, and those from the blank were mostly more negative than the measured ones. This layer's mean shift is negative from the blank and positive from the stack with no layer, so the calculation doesn't show which way it moves a threshold.", "threshold_shift_of_all_cells_V": {"mean": -0.241, "standard_error": 0.084, "cells": 105, "mean_from_the_stack_with_no_layer": 0.039}, "left_out_of_the_mean_because": "the gap was under 0.2 eV", "r2SCAN": {"vacuum_step_hafnia_less_silica_eV": -2.403, "slab_gap_eV": 0.022, "highest_filled_state_shares": {"Si": 0.04, "O": 0.95, "Hf": 0.0, "Sc": 0.0, "Tc": 0.0}, "lowest_empty_state_shares": {"Si": 0.0, "O": 0.47, "Hf": 0.03, "Sc": 0.01, "Tc": 0.5}, "threshold_shift_V": 0.86, "largest_force_left_eV_per_angstrom": 0.069, "dopants": {"Sc": {"effective_coordination_number": 5.43, "oxygen_bond_angstrom": 2.106, "share_of_its_oxygens_on_Si": 0.05, "share_of_its_oxygens_on_Hf": 0.75}, "Tc": {"effective_coordination_number": 4.03, "oxygen_bond_angstrom": 1.737, "share_of_its_oxygens_on_Si": 0.0, "share_of_its_oxygens_on_Hf": 0.53}}, "Si_O_Si_bridges": 46, "oxygens_on_one_Si": 4, "O_O_bonds": 0}, "structure_from_the_learned_potentials": {"cell_angstrom": [10.5, 10.5, 31.0], "elements": "Si O Si Si Si O O O O Si O O Si O O O O O Si O O Si O O Si Si O Si O Si O O O O Si O O Si O Si O O O Si Si O Si Si Si O Si O O O Si O O O O O O O O Si O O O O O Si O O Hf O Hf O O O O O O Hf O O O Hf Hf O Hf O O Hf Hf Hf O O Hf O Hf O O Hf Hf Hf O Hf O O O Hf O O Hf Hf Hf O O O O O O Hf O O Hf O O O O O O O O O O Hf O O Hf Hf O O O O Sc Sc O O Tc Sc Tc O O O Tc O O O O O O O O O O O O O O O Tc Sc", "tags": "0000100111000100000111001101100111011011100001101100001110011011110010002212121222122121222221112111211221222211221221211221112222211111121111111111111111111111111111111111", "positions_angstrom": [[8.664, 9.329, 6.468], [10.185, 8.838, 6.407], [7.684, 6.596, 6.321], [7.259, 2.282, 8.747], [7.745, 9.472, 13.022], [2.057, 10.131, 6.389], [5.978, 1.662, 7.953], [2.265, 5.972, 11.614], [4.356, 7.487, 12.175], [2.765, 2.363, 9.33], [9.453, 3.037, 5.474], [3.985, 9.291, 7.864], [4.941, 5.082, 6.494], [9.994, 10.397, 9.794], [10.035, 4.465, 7.723], [1.264, 8.725, 8.453], [8.048, 9.364, 7.988], [1.68, 3.224, 8.52], [7.469, 8.053, 8.788], [3.612, 4.984, 21.145], [3.533, 7.338, 9.682], [2.287, 10.498, 13.705], [6.226, 5.941, 5.978], [8.746, 0.332, 5.858], [5.178, 4.361, 9.443], [3.707, 6.491, 11.064], [8.416, 2.32, 7.632], [9.126, 0.827, 10.8], [4.164, 3.125, 9.484], [5.539, 1.998, 6.407], [4.389, 0.881, 6.137], [9.946, 6.105, 12.039], [0.123, 8.097, 10.731], [7.879, 1.478, 9.992], [3.386, 0.126, 7.178], [2.198, 2.2, 10.813], [0.409, 4.908, 10.105], [2.026, 5.938, 6.342], [8.397, 0.094, 12.059], [4.692, 9.088, 12.081], [6.686, 3.713, 9.356], [6.88, 1.986, 5.485], [7.811, 8.13, 5.72], [4.512, 8.522, 9.165], [0.859, 4.606, 8.637], [10.118, 1.919, 11.458], [1.102, 2.32, 11.981], [1.22, 8.806, 6.831], [0.79, 5.265, 11.623], [4.796, 5.297, 10.73], [9.922, 4.499, 6.094], [8.8, 5.603, 5.699], [1.813, 5.718, 7.943], [5.887, 7.891, 8.647], [9.304, 7.489, 11.4], [0.953, 3.882, 12.463], [6.15, 9.344, 12.802], [4.932, 5.23, 8.098], [3.539, 5.602, 5.876], [1.975, 9.962, 10.727], [1.658, 1.406, 13.184], [0.9, 5.006, 5.578], [4.86, 9.444, 10.488], [0.782, 9.341, 9.909], [8.084, 7.756, 10.286], [8.645, 8.137, 12.745], [4.967, 3.49, 6.183], [1.839, 7.519, 6.089], [1.039, 9.487, 13.969], [8.409, 1.913, 6.061], [7.998, 6.759, 7.936], [3.024, 1.074, 8.422], [6.297, 5.217, 24.0], [7.409, 3.468, 23.709], [3.663, 10.331, 16.869], [10.13, 10.465, 23.512], [1.356, 3.572, 19.922], [7.739, 1.718, 25.523], [8.148, 0.066, 20.061], [4.93, 1.715, 25.475], [10.129, 3.46, 23.508], [3.633, 10.465, 25.099], [2.883, 9.004, 18.133], [2.16, 10.464, 23.707], [7.41, 10.47, 23.71], [10.073, 9.359, 15.299], [1.045, 1.714, 23.989], [8.684, 8.876, 21.782], [1.047, 8.715, 23.991], [2.488, 8.716, 25.521], [2.488, 1.717, 25.515], [8.885, 3.465, 25.097], [1.047, 5.214, 23.99], [10.336, 3.229, 21.394], [8.459, 7.26, 19.827], [4.033, 3.684, 17.926], [6.298, 8.719, 23.998], [7.291, 3.938, 13.776], [4.821, 6.8, 21.384], [2.138, 5.589, 18.136], [4.881, 10.468, 23.516], [7.191, 8.699, 20.278], [5.028, 3.521, 21.377], [8.884, 10.467, 25.098], [7.741, 5.216, 25.526], [1.756, 8.684, 19.743], [10.182, 1.716, 25.468], [4.931, 5.216, 25.474], [2.159, 6.965, 23.708], [6.294, 1.718, 23.999], [2.41, 4.352, 15.679], [5.134, 9.076, 16.243], [3.633, 6.964, 25.1], [3.631, 3.465, 25.099], [9.893, 10.423, 21.38], [10.128, 6.964, 23.508], [4.931, 8.714, 25.471], [2.994, 7.343, 20.658], [2.488, 5.215, 25.52], [0.084, 1.475, 19.747], [8.915, 1.829, 21.772], [8.887, 6.965, 25.099], [7.741, 8.721, 25.525], [1.034, 1.724, 21.91], [7.522, 1.941, 20.331], [5.228, 3.66, 15.681], [4.88, 6.965, 23.515], [10.183, 5.213, 25.465], [4.88, 3.465, 23.516], [2.16, 3.467, 23.703], [10.183, 8.71, 25.467], [5.288, 2.151, 13.279], [5.941, 8.477, 21.805], [7.374, 7.04, 17.108], [0.76, 8.806, 21.757], [9.67, 0.511, 18.073], [3.468, 2.321, 20.697], [7.409, 6.968, 23.715], [1.896, 5.53, 20.26], [5.661, 7.599, 17.65], [8.849, 3.665, 19.88], [6.172, 1.868, 21.815], [0.528, 5.225, 21.761], [0.592, 6.994, 19.727], [9.837, 7.266, 21.398], [5.981, 2.776, 17.596], [0.274, 0.267, 16.502], [3.58, 9.925, 12.897], [6.226, 2.853, 14.473], [9.161, 7.526, 17.838], [9.008, 3.851, 18.03], [7.894, 1.815, 18.193], [2.924, 0.33, 15.19], [6.084, 5.206, 21.862], [2.055, 1.693, 19.87], [2.329, 0.043, 20.431], [10.139, 2.804, 17.307], [8.581, 9.575, 17.205], [6.021, 3.188, 19.599], [7.568, 4.184, 17.135], [5.223, 1.011, 17.273], [8.078, 9.756, 14.615], [5.646, 7.04, 19.588], [9.74, 5.397, 17.982], [2.476, 1.453, 18.228], [10.426, 9.53, 19.288], [4.349, 6.233, 16.624], [7.067, 1.654, 15.453], [6.35, 9.304, 18.502], [10.338, 7.751, 16.291], [3.263, 4.916, 16.994], [6.803, 10.24, 16.524]]}, "structure_after_r2SCAN": {"cell_angstrom": [10.5, 10.5, 31.0], "elements": "Si O Si Si Si O O O O Si O O Si O O O O O Si O O Si O O Si Si O Si O Si O O O O Si O O Si O Si O O O Si Si O Si Si Si O Si O O O Si O O O O O O O O Si O O O O O Si O O Hf O Hf O O O O O O Hf O O O Hf Hf O Hf O O Hf Hf Hf O O Hf O Hf O O Hf Hf Hf O Hf O O O Hf O O Hf Hf Hf O O O O O O Hf O O Hf O O O O O O O O O O Hf O O Hf Hf O O O O Sc Sc O O Tc Sc Tc O O O Tc O O O O O O O O O O O O O O O Tc Sc", "tags": "0000100111000100000111001101100111011011100001101100001110011011110010002212121222122121222221112111211221222211221221211221112222211111121111111111111111111111111111111111", "positions_angstrom": [[8.664, 9.329, 6.468], [10.185, 8.838, 6.407], [7.684, 6.596, 6.321], [7.259, 2.282, 8.747], [7.772, 9.466, 12.933], [2.057, 10.131, 6.389], [5.978, 1.662, 7.953], [2.283, 5.968, 11.62], [4.354, 7.504, 12.163], [2.778, 2.372, 9.314], [9.453, 3.037, 5.474], [3.985, 9.291, 7.864], [4.941, 5.082, 6.494], [10.028, 10.424, 9.741], [10.035, 4.465, 7.723], [1.264, 8.725, 8.453], [8.048, 9.364, 7.988], [1.68, 3.224, 8.52], [7.469, 8.053, 8.788], [3.788, 5.054, 20.767], [3.522, 7.354, 9.691], [2.315, 10.51, 13.568], [6.226, 5.941, 5.978], [8.746, 0.332, 5.858], [5.19, 4.364, 9.434], [3.716, 6.492, 11.054], [8.416, 2.32, 7.632], [9.15, 0.842, 10.744], [4.172, 3.132, 9.492], [5.539, 1.998, 6.407], [4.389, 0.881, 6.137], [9.967, 6.111, 12.04], [0.115, 8.101, 10.703], [7.873, 1.471, 9.987], [3.386, 0.126, 7.178], [2.208, 2.192, 10.798], [0.419, 4.908, 10.11], [2.026, 5.938, 6.342], [8.452, 0.07, 11.992], [4.725, 9.092, 12.033], [6.695, 3.712, 9.366], [6.88, 1.986, 5.485], [7.811, 8.13, 5.72], [4.512, 8.522, 9.165], [0.859, 4.606, 8.637], [10.117, 1.946, 11.42], [1.1, 2.341, 11.943], [1.22, 8.806, 6.831], [0.806, 5.268, 11.619], [4.81, 5.311, 10.722], [9.922, 4.499, 6.094], [8.8, 5.603, 5.699], [1.813, 5.718, 7.943], [5.887, 7.891, 8.647], [9.314, 7.476, 11.381], [0.957, 3.888, 12.462], [6.191, 9.314, 12.731], [4.932, 5.23, 8.098], [3.539, 5.602, 5.876], [1.944, 9.952, 10.761], [1.644, 1.426, 13.15], [0.9, 5.006, 5.578], [4.87, 9.463, 10.457], [0.776, 9.342, 9.885], [8.077, 7.753, 10.299], [8.696, 8.134, 12.748], [4.967, 3.49, 6.183], [1.839, 7.519, 6.089], [1.101, 9.451, 13.761], [8.409, 1.913, 6.061], [7.998, 6.759, 7.936], [3.024, 1.074, 8.422], [6.452, 5.299, 23.694], [7.564, 3.549, 23.403], [3.824, 10.389, 16.664], [10.286, 10.547, 23.206], [1.522, 3.637, 19.629], [7.895, 1.8, 25.217], [8.284, 0.135, 19.768], [5.086, 1.797, 25.169], [10.284, 3.542, 23.201], [3.788, 10.546, 24.792], [3.094, 9.023, 17.914], [2.316, 10.546, 23.4], [7.566, 10.552, 23.404], [10.138, 9.367, 15.074], [1.201, 1.796, 23.682], [8.826, 8.942, 21.495], [1.202, 8.797, 23.685], [2.644, 8.798, 25.215], [2.643, 1.799, 25.208], [9.04, 3.547, 24.79], [1.202, 5.295, 23.684], [10.498, 3.306, 21.089], [8.592, 7.306, 19.578], [4.192, 3.715, 17.502], [6.453, 8.801, 23.692], [7.614, 3.906, 13.394], [4.955, 6.875, 21.091], [2.292, 5.609, 17.804], [5.036, 10.55, 23.209], [7.322, 8.765, 19.994], [5.2, 3.614, 21.061], [9.04, 10.549, 24.792], [7.897, 5.298, 25.219], [1.893, 8.742, 19.469], [10.338, 1.798, 25.162], [5.087, 5.298, 25.168], [2.315, 7.047, 23.401], [6.45, 1.8, 23.693], [2.6, 4.466, 15.289], [5.284, 9.151, 15.982], [3.789, 7.046, 24.793], [3.786, 3.547, 24.792], [10.019, 10.482, 21.089], [10.283, 7.046, 23.202], [5.086, 8.796, 25.165], [3.108, 7.4, 20.4], [2.643, 5.296, 25.214], [0.256, 1.551, 19.437], [9.075, 1.916, 21.453], [9.042, 7.047, 24.793], [7.896, 8.803, 25.219], [1.21, 1.821, 21.594], [7.667, 2.009, 20.031], [5.493, 3.79, 15.296], [5.035, 7.047, 23.209], [10.338, 5.295, 25.158], [5.035, 3.547, 23.21], [2.315, 3.548, 23.397], [10.338, 8.792, 25.161], [5.591, 2.117, 13.002], [6.074, 8.56, 21.506], [7.521, 7.111, 16.851], [0.901, 8.876, 21.453], [9.82, 0.59, 17.788], [3.645, 2.386, 20.395], [7.564, 7.05, 23.409], [2.047, 5.6, 19.942], [5.805, 7.672, 17.365], [9.008, 3.75, 19.565], [6.332, 1.961, 21.512], [0.696, 5.307, 21.452], [0.73, 7.055, 19.398], [9.985, 7.324, 21.11], [6.173, 2.856, 17.245], [0.362, 0.325, 16.2], [3.652, 9.996, 12.81], [6.508, 2.91, 14.154], [9.308, 7.591, 17.606], [9.181, 3.934, 17.721], [8.076, 1.925, 17.914], [2.944, 0.317, 15.06], [6.236, 5.29, 21.558], [2.22, 1.744, 19.61], [2.497, 0.095, 20.164], [10.284, 2.866, 16.988], [8.728, 9.622, 16.999], [6.173, 3.272, 19.276], [7.768, 4.259, 16.796], [5.384, 1.106, 16.99], [8.102, 9.808, 14.506], [5.782, 7.117, 19.305], [9.948, 5.448, 17.675], [2.638, 1.471, 17.967], [10.578, 9.606, 19.022], [4.509, 6.295, 16.311], [7.296, 1.784, 15.274], [6.471, 9.377, 18.232], [10.504, 7.798, 16.091], [3.418, 4.984, 16.639], [6.948, 10.312, 16.271]]}, "run_times": ["melt and quench of 2 cells with the learned potential PET-MAD, 64 runs (172 atoms): 2,296 to 7,483 s each on 4 vCPUs (AMD EPYC, Intel Xeon).", "r²SCAN relaxation, 128 runs (172 atoms): 174 to 1,281 s each on 16 vCPUs (AMD EPYC, Intel Xeon).", "HSE06 single point, 4 runs (172 atoms): 741 to 2,002 s each on 16 vCPUs (AMD EPYC, Intel Xeon)."]}